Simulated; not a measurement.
{"film": "amorphous Ga–Zn oxide (Ga:Zn = 1:5)", "defect": "one H in an oxygen vacancy", "method": "Plane-wave PAW DFT in VASP 6.6.1, with the potentials In_d, Ga_d_GW, Zn, O and H, at 450 eV, in a periodic amorphous cell of about 72 metal atoms, made self-consistent at the one k-point (¼, ¼, ¼). Each run begins with a rough one in PBEsol, which in a charged cell gives a BRMIX warning, as it starts from neutral atoms. Every run is a single point at a structure that r²SCAN relaxed in our DFT code, in a cell that a learned potential had quenched. A defect's structure is a minimum from a search about one site. It needn't be the lowest there, nor its charge the stable one. The cell has one defect for about 100 O, and a uniform background cancels any charge. Its O are matched to the perfect film's by the least movement, which also names any vacant site, and a distance from the defect is from the nearest of that site and its H. r²SCAN and LAK are meta-GGAs, and HSE06 is a screened hybrid. A shift is a core electron's binding energy, as XPS sees it, less its element's mean in the perfect cell. An initial-state shift has no hole, and is that of the depth of r²SCAN's 1s level, for the metals too. A shift with the hole comes from the cost in total energy of taking an electron from one atom's O 1s, In 3d, Ga 2p or Zn 2p shell and out of the cell, while the valence electrons relax, without spin, and the atoms and the other core electrons are held. That cost less the 1s level's depth is set against its mean over eight O, or two atoms of that metal, drawn at random from the perfect cell, and the difference is added to the initial-state shift. A defect's cell is aligned with the perfect one on the levels of the half of the atoms that lie furthest from the defect. The atoms described are any hydroxyl's O, the nearest metal to any H on metal and, where electrons are trapped, the nearby metal or pair of metals whose spheres gain most s electrons in r²SCAN. Beside an H, those must also match the metals that hold the electrons in our DFT code. If that leaves no O or no metal, the most changed one is added, which is that within 4 Å whose 1s level the defect moves most, up or down. In, Ga and Zn count as bonded to O within 2.65, 2.35 and 2.5 Å, and to H within 2.45, 2.2 and 2.25, and H to O within 1.3.", "film's_making": "The film is modelled by 7 cubic, periodic and stoichiometric cells of 150 atoms, with no surface and no hydrogen of their own. A learned potential cooled each from a melt, at 30 K/ps from 1,900 to 700 K, at no pressure. Most compositions were cooled more slowly, but those like this one then tend to crystallise. 1 more of this film's cells was dropped for beginning to crystallise. r²SCAN relaxed the cells to zero pressure, though a cube keeps a shear stress of about 1 GPa, and aged them: it put a vacancy (neutral, and +2) or a proton at each O, or a hydride beside each metal atom, relaxed, undid that and relaxed again, and kept any form that was over 0.04 eV lower with no O–O or metal–metal bond. A wider search can still find lower ones. A sputtered or ALD film isn't made so, and its structure may differ.", "known_errors": "An initial-state shift can have the wrong sign beside a defect: in our first 450 or so defects, r²SCAN's hole added 0.4 to 1.0 eV at a hydroxyl, and took 0.3 to 1.0 eV from a metal with trapped electrons, 0.2 ± 0.1 from a hydride's metal and 0.1 ± 0.2 from an O beside a vacancy. Beside a charged defect that was alone, with no free carriers, the shifts would be roughly 0.2 eV higher for each positive charge and lower for each negative one, which can be 100% of them, and that isn't added. The few drawn atoms leave the zero of the shifts with a hole unsure by about 0.04 eV, or 8% of a shift of 0.5 eV. In five defects' cells, a cutoff of 600 eV or four k-points moved r²SCAN's shifts by at most 0.01 eV, or 2% of their mean size. Between gases, such shifts were within about 5% of those of PySCF with all electrons, though each metal had only two or three gases. No larger cell was tried, and no second code has repeated a film.", "lab_check": "Against hydroxyls' measured O 1s shifts in eight crystalline hydroxides and oxyhydroxides, r²SCAN's were 14% (0.16 eV) off on average, mostly too small, which passes our bar of 25%. LAK's and HSE06's were 12% off. In amorphous InGaZnO₄, ZnGa₂O₄ and ZnAl₂O₄, seven separations of O 1s from a metal's line, less the same in that metal's own oxide, were 92% (0.23 eV) off in r²SCAN, which misses that bar, though the sources themselves scatter by 0.1 to 0.3 eV. The shifts of metal–metal bonds in GaSe and InSe had the right sign and were 33% too small, but are too few for a test. No shift at a vacancy or a hydride was checked.", "series": "XPS shifts: single H atoms in oxygen vacancies in amorphous Ga–Zn oxide (Ga:Zn = 1:5)", "cell": {"name": "cell 7, site 147", "atoms_with_no_defect": "Ga12 Zn60 O78", "side_Å": 12.29, "film's_density_g/cm³": 5.27}, "charge": "−1", "hydrogen_is": "H on metal", "metals_about_the_vacant_site_in_the_perfect_film": "Zn4", "atoms_within_4_Å_of_the_defect_or_described_below,_by_their_numbers_in_this_cell,_xyz_in_Å": "the vacant site: -0.68 0.57 0.04; H 149: 0.00 0.00 0.00; Zn 35: -0.04 -0.87 -1.38; Zn 68: 1.04 0.03 1.28; Zn 61: -1.16 2.10 -0.98; Zn 46: -2.48 0.84 0.89; O 142: -0.09 -0.83 2.62; O 102: 1.80 -0.99 -1.95; O 128: -2.77 -1.16 1.04; O 109: 1.67 1.89 1.60; O 112: -1.14 -2.49 -1.29; O 73: 0.42 2.07 -2.37; O 147: -1.08 -0.22 -2.97; O 85: 2.98 -0.49 0.87; Zn 64: -1.41 -2.17 1.97; O 93: -2.14 1.46 2.81; O 135: -0.72 3.93 -0.35; Ga 4: 3.20 -1.19 -0.81; Zn 38: -2.94 -2.04 -0.68; O 101: -2.68 2.39 -2.32; Zn 71: 0.90 3.72 0.82; Zn 34: -2.93 0.52 -2.79; Zn 55: -4.01 2.17 -0.78; Zn 47: -0.88 0.41 3.86; Ga 9: 0.01 1.01 -3.80; Zn 49: -1.37 3.22 2.95; O 79: -4.61 0.79 0.78", "about_this_form": ["In r²SCAN this form's highest filled level lies over the conduction edge or within 0.3 eV of it, so in a larger cell the band may take its electrons.", "Its H is bonded as at charge +1, and metals nearby trap the two further electrons. Except in Ga-rich films with no In, such forms nearly always lie over their site's form at +1 in HSE06, even with the Fermi level at the conduction edge."], "atoms": [{"line": "O 1s of atom 101", "is": "the most changed O within 4 Å", "neighbours_(and_how_many_O_each_metal_has)": "Zn at 1.92 Å (4 O), Zn at 1.95 Å (4 O), Zn at 2.05 Å (3 O), Zn at 2.05 Å (4 O)", "from_the_defect_Å": 3.59, "in_the_perfect_film": "Zn at 1.96 Å (4 O), Zn at 1.99 Å (4 O), Zn at 2.00 Å (4 O), Zn at 2.03 Å (4 O)", "moved_from_there_Å": 0.29, "initial-state_shift_in_r²SCAN_eV": -0.19, "of_which_the_change_from_the_perfect_film_eV": -0.46, "shift_with_the_hole_eV": {"r²SCAN": -0.47, "LAK": -0.5, "HSE06": -0.53}}, {"line": "Zn 2p of atom 35", "is": "the nearest metal to an H on metal", "neighbours": "O at 1.92, 1.97 and 2.01 Å; H at 1.63 Å; nearest metal Zn at 2.93 Å", "from_the_defect_Å": 1.63, "in_the_perfect_film": "O at 1.94, 1.96, 2.00 and 2.00 Å; nearest metal Zn at 2.93 Å", "moved_from_there_Å": 0.19, "initial-state_shift_in_r²SCAN_eV": 0.12, "of_which_the_change_from_the_perfect_film_eV": 0.42, "shift_with_the_hole_eV": {"r²SCAN": -0.22, "LAK": -0.29, "HSE06": -0.27}}, {"line": "Zn 2p of atom 46", "is": "a metal with a share of the trapped electrons", "neighbours": "O at 2.03, 2.04 and 2.13 Å; nearest metal Zn at 2.61 Å", "from_the_defect_Å": 2.01, "in_the_perfect_film": "O at 1.97, 1.97, 2.02 and 2.02 Å; nearest metal Zn at 3.02 Å", "moved_from_there_Å": 0.38, "s_electrons_gained_in_r²SCAN": 0.1, "initial-state_shift_in_r²SCAN_eV": 0.39, "of_which_the_change_from_the_perfect_film_eV": 0.46, "shift_with_the_hole_eV": {"r²SCAN": -0.39, "LAK": -0.44, "HSE06": -0.5}}, {"line": "Zn 2p of atom 61", "is": "a metal with a share of the trapped electrons", "neighbours": "O at 1.99, 2.05 and 2.10 Å; nearest metal Zn at 2.61 Å", "from_the_defect_Å": 1.9, "in_the_perfect_film": "O at 1.95, 1.96, 1.96 and 2.03 Å; nearest metal Zn at 2.97 Å", "moved_from_there_Å": 0.44, "s_electrons_gained_in_r²SCAN": 0.05, "initial-state_shift_in_r²SCAN_eV": 0.32, "of_which_the_change_from_the_perfect_film_eV": 0.56, "shift_with_the_hole_eV": {"r²SCAN": -0.37, "LAK": -0.42, "HSE06": -0.47}}], "other_atoms_within_4_Å": {"columns": "the atom (and its neighbours), its distance from the defect in Å, its initial-state shift in r²SCAN, and the change in that from the perfect film, in eV", "rows": ["Zn 68 (3 O and 1 H, was 4 O) 1.65 0.40 0.26", "O 142 (Zn4) 2.75 -0.03 -0.08", "O 102 (GaZn2) 2.83 -0.48 -0.20", "O 128 (Zn4) 2.89 -0.20 -0.12", "O 109 (Zn4) 2.99 -0.15 0.02", "O 112 (Zn4) 3.03 -0.13 -0.09", "O 73 (GaZn2) 3.04 -0.29 -0.07", "O 147 (GaZn2) 3.14 -0.37 0.01", "O 85 (GaZn3) 3.14 0.13 0.06", "Zn 64 (4 O) 3.25 -0.40 -0.04", "O 93 (Zn4) 3.25 0.06 -0.07", "O 135 (Zn4) 3.39 -0.10 -0.15", "Ga 4 (4 O) 3.51 -0.35 -0.05", "Zn 38 (4 O) 3.53 -0.25 -0.04", "Zn 71 (4 O) 3.61 -0.08 0.00", "Zn 34 (4 O) 3.61 -0.01 -0.07", "Zn 55 (4 O) 3.79 0.07 0.23", "Zn 47 (4 O) 3.83 -0.15 -0.04", "Ga 9 (4 O) 3.93 -0.08 0.03", "Zn 49 (4 O) 4.00 -0.03 -0.01", "O 79 (Zn5, was Zn4) 4.00 -0.21 -0.13"]}, "initial-state_shifts_in_r²SCAN_of_the_cell's_77_O": {"mean_change_from_the_perfect_film_of_the_12_within_4_Å_eV": -0.11, "greatest_eV": {"here": 0.79, "at_the_same_sites_in_the_perfect_film": 0.79}, "number_over_+0.8_eV": {"here": 0, "at_the_same_sites_in_the_perfect_film": 0}}, "rough_addition_to_the_shifts_beside_the_defect_if_it_were_alone,_with_no_background_or_free_carriers,_as_a_point_charge_in_the_film's_calculated_static_permittivity_eV": -0.25, "mean_seconds_for_one_hole_on_16_vCPUs,_with_the_last_two_starting_from_r²SCAN's_orbitals": {"the start in PBEsol": 201, "r²SCAN": 214, "LAK": 252, "HSE06": 2093}, "run_times": ["r²SCAN ground state, with core levels and field gradients, in VASP, 2 runs (150 atoms): 501 to 534 s each on 16 vCPUs (AMD EPYC, Intel Xeon).", "single points with a core hole in r²SCAN, then LAK, then HSE06, in VASP, 4 runs (150 atoms): 2,003 to 3,559 s each on 16 vCPUs (AMD EPYC).", "LAK ground state, with core levels and field gradients, in VASP (150 atoms): 293 s on 16 vCPUs (AMD EPYC).", "HSE06 ground state, with core levels and field gradients, in VASP (150 atoms): 2,377 s on 16 vCPUs (AMD EPYC)."]}